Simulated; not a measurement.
{"formula": "BaPt2P3", "space_group": "P2_1/c", "property": "band gap under pressure", "method": {"name": "r²SCAN, from cells of slightly less and more volume with the shape and atoms relaxed, at 0 K", "program": "dft", "known_error": "In our tests of r²SCAN on nine mostly stiff crystals without moments, the gap's dE/d ln V was on average 1.0 eV from the measured one and its dE/dP 7 meV per GPa, though a soft crystal's error per GPa can be many times that."}, "notes": ["The slopes leave out spin–orbit coupling, which can change them."], "caution": "Some of these results are doubtful; see the notes after them.", "values": {"gap_slope_with_pressure_meV_per_GPa": 3.3, "gap_slope_with_log_volume_eV": -0.29, "least_direct_gap_slope_with_log_volume_eV": 0.19, "hydrostatic_bulk_modulus_GPa": 89.1}, "structure": {"cell": {"a": 8.365, "b": 5.802, "c": 11.7, "beta": 106.78}, "sites": [["Ba", "4e", 0.2403, 0.0861, 0.3521], ["Pt", "2a", 0, 0, 0], ["Pt", "2b", 0.5, 0, 0], ["Pt", "4e", 0.3384, 0.5161, 0.1613], ["P", "4e", 0.0693, 0.1207, 0.5699], ["P", "4e", 0.2757, 0.6158, 0.5829], ["P", "4e", 0.4551, 0.1522, 0.1746]], "relaxed_in": "r²SCAN", "starting_structure": "a calculated one from the Materials Project"}, "ground_state": {"method": "r²SCAN", "program": "dft", "energy_above_hull_meV_per_atom": 0, "band_gap_eV": 0.18, "band_gap_with_spin_orbit_eV": 0.17, "magnetic_order": "none"}, "notes_on_the_results": {"notes": ["With 1% less and more volume (steps of 0.01 in ln V), and the shape and atoms relaxed, the pressure changes by +0.91 and −0.88 GPa, which is a bulk modulus of 89.1 GPa. Each 1% of volume changes a by 0.05%, b by 0.26% and c by 0.69%, and the angles too.", "The r²SCAN gap changes by +3 meV when squeezed and by −3 meV when stretched, so dE/d ln V is −0.29 eV and dE/dP is 3.3 meV per GPa.", "The least direct gap changes by −3 meV when squeezed and by +1 meV when stretched, so its dE/d ln V is 0.19 eV and its dE/dP is −2.1 meV per GPa. The two sides differ, so that slope is rough.", "A slope of under 1 eV in the volume is within the method's error, so even its sign is unsure.", "The remaining notes are on the crystal's structure and ground state.", "In r²SCAN, a gap as narrow as this crystal's is often half the real one, or less."]}, "run_times": {"this_property": ["r²SCAN relaxation in a fixed cell, 9 runs (24 atoms, 80 k-points): from 17 s (1 step) to 53 s (6 steps) on 16 vCPUs (AMD EPYC), summing to 5.1 min.", "r²SCAN single point with band energies, 3 runs (24 atoms, 50 k-points, bands at 111 k-points): 30 to 50 s each on 16 vCPUs (AMD EPYC), summing to 1.9 min.", "Together these used 1.9 vCPU-hours."]}}